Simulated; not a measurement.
{"formula": "SrCu2AlSe4", "space_group": "I-42m", "property": "plasma frequency and Fermi velocity", "method": {"name": "r²SCAN", "program": "The DFT code and BoltzTraP2 26.3.1", "known_error": "In our tests on 28 metals, its plasma frequencies missed the measured ones by 13% in the median and were mostly too high, most of all in the magnets Fe and FeSn, at 1.7 and 2.6 times the measured."}, "notes": ["BoltzTraP2 interpolated the bands from 114 irreducible k-points. The sums over the Fermi surface are at 300 K, without spin–orbit coupling. The plasma frequency is Drude's, unscreened. All electrons are taken to have one mean free path λ, which isn't calculated. Correlations that make electrons heavier are left out."], "values": {"plasma_frequency_eV": 1.93, "rms_fermi_velocity_1e5_m_per_s": 2.55, "resistivity_times_mean_free_path_1e-16_ohm_m2": 38.0, "lowest_plasma_frequency_eV": 1.59, "highest_plasma_frequency_eV": 2.08, "resistivity_times_mean_free_path_along_best_axis_1e-16_ohm_m2": 33.0, "resistivity_times_mean_free_path_along_worst_axis_1e-16_ohm_m2": 54.5}, "structure": {"cell": {"a": 6.708, "c": 8.083}, "sites": [["Sr", "2a", 0, 0, 0], ["Cu", "4d", 0, 0.5, 0.25], ["Al", "2b", 0, 0, 0.5], ["Se", "8i", 0.2043, 0.2043, 0.328]], "relaxed_in": "r²SCAN", "starting_structure": "a calculated one from the Alexandria database"}, "ground_state": {"method": "r²SCAN", "program": "dft", "energy_above_hull_meV_per_atom": 69, "magnetic_order": "none"}, "notes_on_the_results": {"notes": ["The plasma frequency is 2.08 eV in the ab plane and 1.59 along c, with a root mean square of 1.93. On their own k-mesh, these sums have 0.50 states per eV and atom at the Fermi level.", "The resistivity times λ is 33.0 × 10⁻¹⁶ Ω m² in the ab plane and 54.5 along c, with a harmonic mean of 38.0."]}, "run_times": {"this_property": ["r²SCAN single point with band energies, 2 runs (8 atoms, 7×7×7 k-mesh): 26 s (bands at 46 k-points) and 40 s (bands at 114 k-points) on 4 vCPUs (AMD EPYC).", "r²SCAN single point with band energies (8 atoms, 7×7×7 k-mesh, bands at 320 k-points): 29 s on 16 vCPUs (AMD EPYC).", "BoltzTraP2, band interpolation and Boltzmann transport, 2 runs (8 atoms, 2 bands): 3 s (46 irreducible k-points) and 3 s (114 irreducible k-points) on 4 vCPUs (AMD EPYC).", "Together these used 13 vCPU-minutes."]}}